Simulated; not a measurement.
{"formula": "Na8Mn4O11", "space_group": "P1", "property": "relaxed structure and formation energy", "method": {"name": "r²SCAN+U (U = 1.7 eV on Mn)", "program": "dft", "known_error": "On oxides and halides with a U in our tests, it missed measured formation enthalpies by 0.03 eV per atom and volumes by 1% on average. Its competing phases and elements may have used any of our builds. Put on one zero, their energies agreed within 0.13 meV per atom in nine of ten, but about one magnetic run in fifty ended in another state."}, "notes": ["A learned potential took the relaxation's first steps, and DFT finished it. No distortion of lower symmetry was looked for, except any that an order of spins or orbitals brings, so the crystal may be unstable against one.", "The hull is built from a list of measured and predicted phases of these elements, in the same method. Most of those were relaxed by a learned potential and then loosely by DFT, which in a few left the potential's cell as it was.", "The energies of the metals with a U, and of O₂, F₂ and Cl₂, each have a shift that is fitted to measured formation enthalpies.", "A label such as Na1 counts that element's sites, in the structure's order.", "The formation energy is relative to bcc Na, Mn's fitted energy and O₂'s fitted energy.", "Our list of phases has no other structure of this formula, so none was compared.", "In our tests on oxides, the gap in r²SCAN with a U missed measured ones by 0.5 eV on average, and was about as often too wide as too narrow.", "r²SCAN+U can choose the wrong magnetic order, or give one to a crystal that really has none."], "caution": "Some of these results are doubtful; see the notes after them.", "structure": {"cell": {"a": 5.295, "b": 5.629, "c": 9.129, "alpha": 72.16, "beta": 85.23, "gamma": 80.51}, "sites": [["Na", "1a", 0, 0, 0], ["Na", "1a", 0.0039, 0.4237, 0.6285], ["Na", "1a", 0.0096, 0.7215, 0.3127], ["Na", "1a", 0.2514, 0.466, 0.0566], ["Na", "1a", 0.4851, 0.8884, 0.1411], ["Na", "1a", 0.5229, 0.5583, 0.4778], ["Na", "1a", 0.5534, 0.1945, 0.8031], ["Na", "1a", 0.7613, 0.972, 0.5609], ["Mn", "1a", 0.2618, 0.1478, 0.3926], ["Mn", "1a", 0.2689, 0.8307, 0.7207], ["Mn", "1a", 0.7315, 0.6252, 0.9044], ["Mn", "1a", 0.755, 0.299, 0.2287], ["O", "1a", 0.0988, 0.1177, 0.2111], ["O", "1a", 0.1751, 0.8193, 0.5218], ["O", "1a", 0.3547, 0.1769, 0.5822], ["O", "1a", 0.3794, 0.845, 0.9097], ["O", "1a", 0.4115, 0.4482, 0.2774], ["O", "1a", 0.6024, 0.9987, 0.338], ["O", "1a", 0.6056, 0.6, 0.7179], ["O", "1a", 0.6643, 0.289, 0.027], ["O", "1a", 0.8417, 0.6204, 0.1019], ["O", "1a", 0.9131, 0.3277, 0.4078], ["O", "1a", 0.9167, 0.8992, 0.7916]], "relaxed_in": "r²SCAN+U (U = 1.7 eV on Mn)", "before_relaxation": {"source": "a calculated one from the Open Quantum Materials Database", "space_group": "P1", "cell": {"a": 5.353, "b": 5.641, "c": 9.196, "alpha": 72.51, "beta": 85.23, "gamma": 80.15}, "sites": [["Na", "1a", 0, 0, 0], ["Na", "1a", 0.0042, 0.4268, 0.6291], ["Na", "1a", 0.0111, 0.7244, 0.3131], ["Na", "1a", 0.2517, 0.4694, 0.0563], ["Na", "1a", 0.4859, 0.8923, 0.1407], ["Na", "1a", 0.524, 0.5603, 0.4782], ["Na", "1a", 0.556, 0.1948, 0.8033], ["Na", "1a", 0.7631, 0.9741, 0.5612], ["Mn", "1a", 0.2629, 0.1518, 0.3915], ["Mn", "1a", 0.2723, 0.8368, 0.7187], ["Mn", "1a", 0.7293, 0.6243, 0.9063], ["Mn", "1a", 0.7557, 0.3013, 0.2294], ["O", "1a", 0.1018, 0.1189, 0.21], ["O", "1a", 0.1772, 0.8224, 0.5211], ["O", "1a", 0.3575, 0.1844, 0.5827], ["O", "1a", 0.3772, 0.8521, 0.9102], ["O", "1a", 0.4104, 0.455, 0.2766], ["O", "1a", 0.606, 0.9982, 0.3385], ["O", "1a", 0.6076, 0.598, 0.7181], ["O", "1a", 0.6636, 0.2868, 0.0271], ["O", "1a", 0.843, 0.6239, 0.1028], ["O", "1a", 0.9123, 0.3323, 0.4092], ["O", "1a", 0.9194, 0.893, 0.7924]]}}, "values": {"formation_energy_eV_per_atom": -1.896, "energy_above_hull_meV_per_atom": 20, "band_gap_eV": 1.88, "density_g_per_cm3": 3.77, "volume_Å3_per_atom": 11.1, "magnetic_order": "ferrimagnetic", "kind_of_order_is_decided_in_this_method": true, "net_moment_μB_per_formula_unit": 0.0, "dimensions_of_bonding": 3, "is_polar": true, "nearest_neighbours_Å": {"Mn–O": 1.9, "Na–O": 2.22}, "neighbours": {"Na1 and Na4": "5 O at 2.22 to 2.34 Å", "Na2": "5 O (4 at 2.22 to 2.43 and 1 at 2.96 Å) and 2 Na at 2.86 and 2.87 Å [1 more O at 3.39 Å]", "Na3 and Na5": "6 O at 2.24 to 2.49 Å [NaO₆ octahedron, uneven bonds, angles 72 to 107°]", "Na6": "6 O at 2.25 to 2.50 Å [NaO₆ octahedron, uneven bonds, angles 73 to 104°]", "Na7": "5 O at 2.22 to 2.40 Å [distorted NaO₅ square pyramid]", "Na8": "6 O at 2.22 to 2.38 Å [NaO₆ octahedron, angles 75 to 106°]", "Mn1 and Mn4": "6 O at 1.90 to 1.99 Å [MnO₆ octahedron, angles 78 to 96°]", "Mn2 and Mn3": "5 O at 1.90 to 2.07 Å", "O1, O2, O3, O4, O5, O6, O7, O8, O9 and O10": "2 Mn at 1.90 to 2.07 Å and 4 Na at 2.22 to 2.50 Å", "O11": "2 Mn at 1.94 Å (121° apart) and 4 Na (3 at 2.22 to 2.34 and 1 at 2.96 Å)"}, "shortest_distances_of_other_pairs_Å": {"Na–Na": 2.8, "Na–Mn": 2.93, "Mn–Mn": 2.95}, "lowest_mixture_of_other_formulas": [{"formula": "Na2MnO3", "space_group": "C2/m", "share_of_atoms": 0.522, "formation_energy_eV_per_atom": -1.938, "structure_is_from": "the Materials Project"}, {"formula": "Na4Mn2O5", "space_group": "Fddd", "share_of_atoms": 0.478, "formation_energy_eV_per_atom": -1.892}], "energy_above_that_mixture_meV_per_atom": 20}, "notes_on_the_results": {"notes": ["Through its 5 to 6 O, each Na shares edges with 4 to 8 Na and 2 to 6 Mn, and corners with 2 to 7 Na (Na–O–Na 83 to 169°) and 0 to 6 Mn. Through their 6 O, Mn1 and Mn4 each share edges with 9 Na and 3 Mn, and corners with 6 Na. Through their 5 O, Mn2 and Mn3 each share edges with 6 Na and 2 Mn, and corners with 8 Na and 1 Mn (Mn–O–Mn 121°).", "Its opposed Mn moments are equal, as in an antiferromagnet, and it counts as ferrimagnetic only because no symmetry relates their sites.", "Occupations of the d shells' natural orbitals, out of 1 for each spin, with U = 1.7 eV on Mn: Mn1, majority 1.00 × 2, 0.99, 0.50 × 2 and minority 0.31 × 2, 0.13, 0.12, 0.11; Mn2, majority 1.00 × 2, 0.99, 0.96, 0.47 and minority 0.26, 0.15, 0.10 × 2, 0.08; Mn3, majority 1.00 × 3, 0.94, 0.47 and minority 0.27, 0.16, 0.10, 0.09, 0.08; Mn4, majority 1.00, 0.99 × 2, 0.50 × 2 and minority 0.32, 0.31, 0.13, 0.12, 0.11.", "The electrons with a U may settle in several states, and this is the lowest that a search found in this cell.", "Whether the band gap is direct is left open, since the calculated cell is nearly 2 copies of a smaller one, whose bands it folds together."]}, "run_times": {"relaxation_and_ground_state": ["The learned potential PET-OMat, first guess at the structure, which DFT may not use (23 atoms): 10 s on 4 vCPUs (AMD EPYC).", "r²SCAN+U single point, 44 runs (spin-polarised): from 12 s (23 atoms, 48 k-points, light settings) to 75 s (46 atoms, 84 k-points) on 16 vCPUs, summing to 20 min.", "r²SCAN+U single point, 2 runs (23 atoms, 24 k-points, spin-polarised, light settings): 22 to 30 s each on 4 vCPUs.", "r²SCAN+U search for the lowest filling of the orbitals, 2 runs (23 atoms, 12 k-points, spin-polarised, light settings): 40 s to 1.7 min each on 4 vCPUs.", "r²SCAN+U relaxation, 3 runs (spin-polarised, 6 steps): from 26 s (23 atoms, 40 k-points) to 58 s (46 atoms, 24 k-points) on 16 vCPUs (AMD EPYC), summing to 2.0 min.", "r²SCAN+U single point with band energies, 3 runs (23 atoms, 168 k-points, spin-polarised): from 45 s (bands at 15 k-points) to 60 s (bands at 146 k-points) on 16 vCPUs, summing to 2.6 min.", "Together these used 6.7 vCPU-hours."]}}